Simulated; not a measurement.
{"formula": "MnPt2Cu", "space_group": "I4/mmm", "property": "optical response and colour of a metal", "method": {"name": "r²SCAN", "program": "dft", "known_error": "In our tests on 21 metals, its reflectance near 633 nm missed the measured one by 4 percentage points in the median, but by 19 to 28 in copper, TiN and AuAl₂, and in an earlier test by 38 in VN."}, "notes": ["The spectrum is that of independent particles, without local fields or spin–orbit coupling. The free electrons' damping isn't calculated, but taken as 0.1 eV. The transitions between bands are smeared by 0.1 eV, and their lifetimes, which would smooth peaks and dips, are left out.", "A reflectance is a flat surface's at normal incidence, and the colour is that of its mirror reflection in daylight. They and ε are means over polarisations. The film is free-standing and has that mean ε, and the sunlight is AM1.5G. The sphere is far smaller than the wavelength, and a value for a range is a mean over photon energy. The dip is the lowest clear local minimum from 390 to 750 nm, and its place is only rough.", "The lowest plasmon is taken as the first energy at which ε₁ rises through zero with an ε₂ under 2, or under 5 if that zero is sharp. The strongest peak of energy loss can lie far higher. Over 8 eV ε₁ often grazes zero, so the plasmon can be many eV wide, and another zero could have counted. Its energy hasn't been tested against measurement.", "The remaining notes are on the crystal's structure and ground state.", "A non-collinear magnetic order, of which none was calculated, may be lower.", "r²SCAN can give a metal moments that are too large, or that the real one lacks, and can choose the wrong order."], "caution": "Some of these results are doubtful; see the notes after them.", "values": {"unscreened_plasma_energy_of_free_electrons_eV": 5.44, "polarisation_of_plasmon_and_onset": "across c", "lowest_plasmon_eV": 22.34, "interband_onset_eV": null, "reflectance_percent": {"450 nm": 56, "550 nm": 55, "633 nm": 56, "650 nm": 56}, "permittivity_at_633_nm": {"ε1": -1.2, "ε2": 21}, "dip_in_reflectance": {"wavelength_nm": 570, "reflectance_percent": 55}, "interband_ε2": {"0.5 eV": 75, "0.75 eV": 52, "1 eV": 37, "1.25 eV": 31, "1.5 eV": 24, "2 eV": 20, "3 eV": 19, "5 eV": 5.9}, "plasmonic_quality_−ε1/ε2_at_633_nm": 0.06, "colour_CIELAB": {"L*": 79, "a*": 0, "b*": -1, "C*": 1}, "sunlight_absorbed_by_an_opaque_piece_percent": 36, "daylight_through_a_10_nm_film_percent": 21, "width_of_hyperbolic_range_eV": null, "absorption_of_a_small_sphere_in_water_um2_per_um3": {"400 to 700 nm": 13, "700 to 1350 nm": 4.8}, "mean_interband_ε2_from_800_to_2500_nm": 42}, "structure": {"cell": {"a": 3.929, "c": 7.295}, "sites": [["Mn", "2a", 0, 0, 0], ["Pt", "4d", 0, 0.5, 0.25], ["Cu", "2b", 0, 0, 0.5]], "relaxed_in": "r²SCAN", "starting_structure": "a calculated one from the Alexandria database"}, "ground_state": {"method": "r²SCAN", "program": "dft", "energy_above_hull_meV_per_atom": 0, "magnetic_order": "antiferromagnetic"}, "notes_on_the_results": {"notes": ["The free electrons' plasma energy is 5.44 eV (5.6 across c and 5.1 along c). The plasmon is given for light polarised across c, where the crystal conducts best. That polarisation's ε₁ first rises through zero at 1.88 eV, but with an ε₂ of 20 that is too damped to count as a plasmon. The lowest zero that is sharp, or has little loss, is the plasmon at 22.34 eV.", "For light polarised across c, the ε₂ of the transitions between bands is already over 1 at 0.3 eV, the lowest energy that is looked at, so no onset is given. A clear window, in which it stays under 1 just above the plasmon, is looked for only where the plasmon lies under 5 eV.", "At 633 nm, by axis, ε is 1.0 + 21i across c and −5.7 + 20i along c. Depending on the polarisation, it reflects 54% across c and 60% along c, a contrast of 6 points.", "The absorption of a small sphere of it in water has no strong, clear peak between 0.5 and 5 eV, but rises to 88 μm² per μm³ by 5 eV. The sphere's plasmon needs ε₁ near −3.5 and a small ε₂.", "From 1.74 eV to 2.50 eV, ε₁ is negative for one polarisation and positive for another, and that is the widest of several such stretches. But to count as hyperbolic it has to be larger in size than ε₂ in both, and no such range is 0.05 eV wide. Within that stretch it comes nearest at 2.04 eV, where ε is 1.5 + 22i across c and −4.9 + 19i along c.", "r²SCAN puts the filled d bands of Cu too high, so any transitions from them begin too low, in a true metal by some tenths of an eV. These are the figures of the magnetic order that is given, and can change much with that order. The plasma energy and colour can be far off if the moments are false. Its magnetic order, with its orbitals, has less symmetry than the structure, and so adds to any difference between polarisations. Domains, or warmth, would average that part out.", "The order of its spins splits polarisations that the structure makes alike, so its contrast between polarisations and any hyperbolic range may owe something to that order, and aren't given as values."]}, "run_times": {"this_property": ["r²SCAN single point with independent-particle optics (8 atoms, 800 k-points, 400-point k-mesh for the optics, 138 bands, k·p interpolation between the k-points, spin-polarised): 2.0 min on 16 vCPUs (AMD EPYC)."]}}